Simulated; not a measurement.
{"formula": "YI3", "space_group": "R-3", "property": "orbital make-up of the electronic states", "method": {"name": "r²SCAN+rVV10, with Löwdin's projections of the states", "program": "our DFT code", "known_error": "In our tests on 61 crystals, our DFT code and VASP agreed within 0.05 eV on a centre and 1 point on a share nine times in ten, but another choice of orbitals often changes a share by 10 to 60% of itself, and typically moves a centre by 0.1 eV, or by 0.3 for an early metal's d and 0.7 for a metal's p."}, "notes": ["Our DFT code projects the states on free atoms' orbitals, made orthogonal by Löwdin's method, and our own script averages over energy, so counts and shares are approximate.", "A shell's centre is the mean energy of the middle 80% of its filled states, over all its element's atoms, and its marks are the means around their 10% and 90% points. Its count includes its share of the bonds, so a formally empty shell has one too.", "Energies are from the valence-band top, and states are counted down to −17 eV. A shell may have gaps between its marks, so its centre is a mean and needn't be a level. Weight in a distant band can pull a mark far out, and the centre too.", "The shares of the highest filled and the lowest empty state are means over any states that are degenerate with them. Those within 0.3 eV can differ, since a flatter band nearby can outweigh that state.", "The rest of the states lies in shells that aren't named, such as most elements' outer s, or in no orbital, as between the atoms. Most metals' empty p shells aren't projected on, so their neighbours' counts and shares take in part of that weight.", "The d shell of Y is wide enough to take in part of the neighbours' states, so its weight in the filled states can be too high.", "These states are calculated without spin–orbit coupling, which would split I 5p.", "The remaining notes are on the crystal's structure and ground state.", "The gap of a halide in r²SCAN+rVV10 is typically 25 to 35% too narrow, by our tests.", "With spin–orbit coupling a gap in r²SCAN+rVV10 is usually too narrow, so it needn't be nearer the real one than the gap without."], "structure": {"cell": {"a": 7.493, "c": 20.812}, "sites": [["Y", "6c", 0, 0, 0.1663], ["I", "18f", 0.0009, 0.3423, 0.4158]], "relaxed_in": "r²SCAN+rVV10", "starting_structure": "a measured one from the Crystallography Open Database"}, "values": {"filled_shells": {"Y 4d": {"electrons_per_atom": 1.8, "centre_eV": null, "lower_mark_eV": null, "upper_mark_eV": -0.9}, "I 5p": {"electrons_per_atom": 5.3, "centre_eV": -1.41, "lower_mark_eV": -2.6, "upper_mark_eV": -0.4}}, "shares_within_0.3_eV_of_the_valence_band_top_percent": {"I 5p": 97, "Y 4d": 2, "the rest": 1}, "shares_within_0.3_eV_of_the_conduction_band_bottom_percent": {"Y 4d": 83, "I 5p": 11, "the rest": 5}, "shares_of_the_highest_filled_state_percent": {"I 5p": 99, "the rest": 1}, "shares_of_the_lowest_empty_state_percent": {"Y 4d": 82, "I 5p": 12, "the rest": 5}}, "ground_state": {"method": "r²SCAN+rVV10", "program": "our DFT code", "energy_above_hull_meV_per_atom": 0, "magnetic_order": "none"}, "notes_on_the_results": {"notes": ["Part of Y 4d lies far down, among the s bands, which pull its lower mark down to −9.7 eV, and can pull its centre too, which comes out at −2.39 eV, so neither is given as a value."]}, "run_times": {"this_property": ["Our DFT code, r²SCAN+rVV10 single point with density of states (8 atoms, 4×4×4 k-mesh, 9×9×9 k-mesh for the density of states): 19 s on 16 vCPUs (AMD EPYC)."]}}